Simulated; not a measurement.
{"formula": "OsS2", "space_group": "Pa-3", "property": "Seebeck coefficient against doping and temperature", "of": {"carriers": "holes"}, "method": {"name": "Boltzmann equation at a constant relaxation time, on r²SCAN's bands with spin–orbit coupling", "program": "The DFT code and BoltzTraP2 26.3.1", "known_error": "In our tests on six undoped semimetals at 300 K, it had the wrong sign in four, and missed the measured coefficients by 9 to 177 μV/K. In later tests with the DFT code on ScAs and WSi₂, whose bands overlap by over 1 eV, it had the right signs, and missed their small coefficients by up to 7 μV/K. In our tests on 18 doped crystals with gaps under 1 eV in r²SCAN, it missed 76 measured coefficients by 24 μV/K in the median, and nine in ten by under 100."}, "notes": ["BoltzTraP2 interpolated the bands from 90 k-points that symmetry leaves distinct, and misses further points near the edges by about 2 meV.", "The undoped values hang on the gap, and the coefficient above all on the assumption that electrons and holes have the same relaxation time.", "Each mass is that of one parabolic band with as many holes and the same conductivity or Seebeck coefficient. Those are of the holes alone, and count the undoped crystal's own among them.", "While one sign of carrier conducts, the coefficient depends on how the relaxation time changes with energy, and not on its length. The second set of values has scattering in proportion to the density of states, which in doped crystals missed measurements by more, nearly always falling short, and sometimes had the wrong sign.", "Doping only moves the Fermi level in the static crystal's bands, which is crude at 10²¹ per cm³. Phonon drag and polarons are left out, and whether the crystal can be so doped or so heated isn't calculated.", "The remaining notes are on the crystal's structure and ground state.", "The ground state's two gaps alone don't show whether spin–orbit coupling has inverted the bands."], "caution": "Some of these results are doubtful; see the notes after them.", "structure": {"cell": {"a": 5.639}, "sites": [["Os", "4a", 0, 0, 0], ["S", "8c", 0.385, 0.385, 0.385]], "relaxed_in": "r²SCAN", "starting_structure": "a measured one from the Crystallography Open Database"}, "values": {"net_doping_per_cm3": [1e+18, 1e+19, 1e+20, 1e+21], "seebeck_coefficient_microvolt_per_K": {"300 K": [-87, 24, 264, 133], "600 K": [-86, -80, 36, 208], "900 K": [-85, -83, -51, 183]}, "seebeck_coefficient_with_scattering_by_density_of_states_microvolt_per_K": {"300 K": [-136, -171, -184, 16], "600 K": [-89, -94, -134, -190], "900 K": [-76, -78, -96, -174]}, "conductivity_over_relaxation_time_1e18_per_ohm_m_s": {"300 K": [0.63, 0.5, 1.4, 9.5], "600 K": [3.2, 3.0, 2.3, 7.1], "900 K": [6.8, 6.6, 5.4, 7.1]}, "undoped_seebeck_coefficient_microvolt_per_K": {"300 K": -95, "600 K": -87, "900 K": -85}, "undoped_seebeck_coefficient_with_scattering_by_density_of_states_microvolt_per_K": {"300 K": -131, "600 K": -88, "900 K": -76}, "undoped_conductivity_over_relaxation_time_1e18_per_ohm_m_s": {"300 K": 0.66, "600 K": 3.2, "900 K": 6.8}, "undoped_carriers_of_each_sign_per_cm3": {"300 K": 5.3e+18, "600 K": 3.1e+19, "900 K": 7.3e+19}, "fermi_level_below_the_valence_band_top_eV": {"300 K": [-0.1, -0.08, -0.02, 0.05], "600 K": [-0.19, -0.18, -0.12, 0.0], "900 K": [-0.27, -0.27, -0.22, -0.06]}, "conductivity_mass_in_electron_masses": {"300 K": [2.0, 2.0, 2.1, 3.0], "600 K": [3.6, 3.6, 3.7, 4.1], "900 K": [4.6, 4.6, 4.6, 4.9]}, "seebeck_mass_in_electron_masses": {"300 K": [4.3, 4.3, 4.3, 5.2], "600 K": [5.7, 5.7, 5.7, 6.0], "900 K": [5.8, 5.8, 5.8, 5.8]}, "highest_power_factor_over_relaxation_time_1e10_W_per_m_K2_s": {"300 K": 17, "600 K": 31, "900 K": 24}, "doping_at_that_power_factor_per_cm3": {"300 K": 9e+20, "600 K": 1e+21, "900 K": 1e+21}, "seebeck_coefficient_at_that_power_factor_microvolt_per_K": {"300 K": 141, "600 K": 208, "900 K": 183}, "gap_of_these_bands_eV": 0.07}, "ground_state": {"method": "r²SCAN", "program": "dft", "energy_above_hull_meV_per_atom": 0, "magnetic_order": "none"}, "notes_on_the_results": {"notes": ["The undoped crystal's own electrons and holes change the coefficient by 10 μV/K or more up to 10²⁰ per cm³ at 300 K, up to 10²¹ at 600 K and up to 10²¹ at 900 K, and the second set's often at heavier doping and lower temperature too. Those values, of which some even have their sign reversed, hang on the gap, and on giving electrons and holes the same relaxation time. r²SCAN usually makes a gap too narrow. HSE06 gives these bands a gap of 0.67 eV.", "The bands have a gap of 0.07 eV, against a gap of 0.14 eV without spin–orbit coupling. A narrow gap or an overlap can change much with the method, and these results with it.", "Within 0.3 eV of their top, the valence bands have maxima at a point near k = (0.44, 0, 0) (3 valleys), at Γ (one valley, 0.24 eV lower) and at a point near k = (0.4, 0, 0) (6 valleys, 0.28 eV lower). Here k is in the reciprocal axes of the conventional cell. Valleys with a barrier of under 15 meV between them count as one.", "The highest power factor is sought among the dopings of 10¹⁷ to 10²¹ per cm³ that give the coefficient the carriers' own sign, and leave the Fermi level within 0.5 eV of the gap. At 600 and 900 K it is still rising at one of those limits.", "The remaining notes are on the crystal's structure and ground state.", "Learned potentials relaxed some other structures of this formula and put them higher, and DFT didn't calculate them, so one may still be lower.", "In r²SCAN, a gap as narrow as this crystal's is often half the real one, or less."]}, "run_times": {"this_property": ["r²SCAN+SOC single point with band energies, 3 runs (12 atoms, 5×5×5 k-mesh): from 6 s (bands at 20 k-points) to 13 s (bands at 84 k-points) on 16 vCPUs (AMD EPYC), summing to 27 s.", "BoltzTraP2, band interpolation and Boltzmann transport (12 atoms, 9 bands, 90 irreducible k-points): 5 s on 4 vCPUs (AMD EPYC).", "BoltzTraP2, band interpolation and search for valleys (12 atoms, 9 bands, 90 irreducible k-points): 2 s on 4 vCPUs (AMD EPYC).", "Together these used 7.7 vCPU-minutes."]}}